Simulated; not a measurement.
{"material": "Pm-3m ThRh₃(110) on Pm-3m FeNi₃(110)", "family": "joints between two conductors", "design": {"substrate": "FeNi3", "film": "ThRh3", "fit": 1}, "method": "One abrupt interface between two stoichiometric slabs in vacuum, at 0 K, with the film strained to the substrate. Indices are on the axes of each space group's standard setting. Each crystal was relaxed beforehand in r²SCAN+rVV10 in VASP. The learned potential PET-MAD ranked its faces and endings, and with D3 chose the arrangement, and but for magnetic metals and some other magnets set the film's thinning and inner displacements and each slab's far face, which DFT holds as they are. r²SCAN+rVV10 in our DFT code (PAW, 480 eV, dipole correction) relaxed up to 6 Å on each side of the interface, and the same atoms of each slab alone, for up to three pairs of endings. The values are those of the pair with the highest work of separation less the cost of its two cuts, which is the potential's less what the bare slabs gain in DFT.", "check_against_measurements": {"summary": "The works were compared with published values for 30 pairs. The 6 pairs of solid elements, whose values rest on estimated surface energies, were 0.27 J/m² off (root mean square), but the 24 of a metal on a carbide, nitride or boride, mostly measured as liquid drops and then raised by 28% (the median by which the solid metals' calculated surface energies exceed their liquids' measured surface tensions), were 1.3 J/m² too high on average, and their differences hardly beat predicting none (1.15 against 1.26 J/m²). The work functions of 41 faces, nearly all of elements, were 0.31 eV off, and 0.11 eV too low on average. Works between other compounds, and the distance, are unchecked. About a fifth of the library was added after this comparison: most of its magnets, ordered alloys and semimetals, every crystal of over 24 atoms, and those with Pr, Nd or a noble gas.", "properties": {"work of separation": {"bar": "missed, with an error in a change of 1.18 J/m², against a bar of 0.45 and 1.44 for predicting no change", "least_change_taken_as_resolved": "1.45 J/m²"}, "contact potential": {"bar": "missed, with an error in a change of 0.41 eV, against a bar of 0.30 and 0.82 for predicting no change", "least_change_taken_as_resolved": "0.45 eV"}}}, "warnings": ["Nothing tests how far the two crystals would react in time, or whether this interface could be grown. Other faces, endings or oxygen contents can give very different values."], "substrate": {"formula": "FeNi3", "space_group": "Pm-3m", "lattice_lengths_A": [3.505, 3.505, 3.505], "face": "(110)", "cells_in_the_ending": 1, "outer_planes_before_relaxing": "FeNi, Ni₂ at 1.2 Å, FeNi at 2.5 Å", "on_the_relaxed_bare_face": "each element's outermost atom lies at a depth of 0.0 Å for Fe and 0.0 Å for Ni", "bare_work_function_eV": 4.14}, "film": {"formula": "ThRh3", "space_group": "Pm-3m", "lattice_lengths_A": [4.095, 4.095, 4.095], "face": "(110)", "cells_in_the_ending": 1, "outer_planes_before_relaxing": "Rh₂, ThRh at 1.4 Å, Rh₂ at 2.9 Å", "on_the_relaxed_bare_face": "each element's outermost atom lies at a depth of 0.0 Å for Rh and 0.8 Å for Th", "note": "The lattice lengths are the unstrained crystal's, and the bare levels the strained film's.", "bare_work_function_eV": 4.32}, "fit": "2 cells of ThRh₃(110) on 3 of FeNi₃(110), with [1-10] along [1-11], in 52.1 Å² and 92 atoms; the film is strained by +4.8% and +4.8% in the plane and −3.5% along its normal", "values": {"work_of_separation_J_per_m2": 4.4, "shortest_distance_across_A": 2.38, "contact_potential_eV": 0.19}, "standard_errors": {"work_of_separation_J_per_m2": 0.02, "contact_potential_eV": 0.15, "shortest_distance_across_A": 0.04}, "definitions": {"work_of_separation_J_per_m2": "The energy to part the interface into two relaxed slabs, with the film still strained.", "shortest_distance_across_A": "The shortest distance between an atom of the substrate and one of the film.", "contact_potential_eV": "The film's work function less the substrate's, on the bare faces that join.", "standard_errors": "Rough allowances for tied endings, a field in a slab, charge in r²SCAN's bands or a semimetal's gap on the k-mesh. They aren't statistical, and leave out the method's own error."}, "search": ["the learned potential PET-MAD, with D3's dispersion, relaxed 48 placings of 6 pairs of endings, and has a work of separation of 5.62 J/m² for this one", "FeNi₃ ends, before relaxing and in one cell of its face, in FeNi, Ni₂ at 1.2 Å, FeNi at 2.5 Å", "ThRh₃ ends, before relaxing and in one cell of its face, in Rh₂, ThRh at 1.4 Å, Rh₂ at 2.9 Å", "the potential has no spin, and was given Cr in place of Fe", "in the search, ferromagnetic FeNi₃ kept its bulk's structure throughout"], "other_endings": ["in the same DFT with FeNi₃ ending in Ni₂, FeNi at 1.2 Å, Ni₂ at 2.5 Å, which ranks 0.06 J/m² behind: contact potential −0.10 eV and work of separation 4.35 J/m², with a bare work function of 4.43 eV for FeNi₃ and Rh–Ni nearest across (its joined cell's furthest atom, of Rh, moved 1.33 Å; less sure, for a rearranged joined cell and a slab that may have changed form)", "in the same DFT with ThRh₃ ending in Rh, ThRh at 1.4 Å, Rh₂ at 2.9 Å (the cut goes through a plane of Rh₂, and leaves it partly filled, with Rh), which ranks 0.59 J/m² behind: contact potential −0.34 eV and work of separation 3.85 J/m², with a bare work function of 3.80 eV for ThRh₃ and Rh–Fe nearest across (its joined cell's furthest atom, of Rh, moved 1.61 Å; less sure, for a rearranged joined cell, a rearranged bare slab and the start of a reaction or of mixing)", "another pair of endings ties with the first, in this ranking or in the potential's alone, so its values could have come first"], "bonding": "shortest distance across 2.38 Å (Rh–Ni, the film's atom first); contacts within 1.17 times their covalent radii and 0.7 Å of both atoms' shortest: Rh–Ni 26.9 per nm² at 2.38–3.05 Å, Rh–Fe 19.2 per nm² at 2.39–2.95 Å, Th–Ni 3.8 per nm² at 3.85 Å", "structure": {"cell_A": [[3.505, 4.956, 0.0], [-7.009, 4.956, 0.0], [0.0, 0.0, 35.84]], "symbols": "Ni Ni Fe Ni Ni Ni Fe Ni Ni Ni Fe Ni Ni Ni Fe Ni Ni Ni Fe Ni Ni Ni Fe Ni Ni Ni Fe Ni Ni Ni Fe Ni Ni Ni Fe Ni Ni Ni Fe Ni Ni Ni Fe Ni Ni Ni Fe Ni Ni Ni Fe Ni Ni Ni Fe Ni Ni Ni Fe Ni Th Rh Rh Rh Th Rh Rh Rh Th Rh Rh Rh Th Rh Rh Rh Th Rh Rh Rh Th Rh Rh Rh Th Rh Rh Rh Th Rh Rh Rh", "substrate_atoms": 60, "positions_from_the_learned_potential_A": [[-5.26, 3.72, 6.93], [-1.75, 6.2, 6.93], [-3.5, 4.96, 8.16], [-3.5, 7.43, 8.16], [-1.75, 6.2, 9.4], [-5.26, 3.72, 9.4], [-3.5, 7.43, 10.64], [-3.5, 4.96, 10.64], [-1.75, 8.67, 11.88], [-1.75, 6.2, 11.88], [-3.5, 4.96, 13.12], [-3.5, 7.43, 13.12], [-1.75, 6.2, 14.36], [-5.26, 3.72, 14.36], [-3.5, 7.43, 15.6], [-3.5, 4.96, 15.6], [-5.26, 3.72, 16.84], [-1.75, 6.2, 16.84], [-3.5, 4.96, 18.08], [-3.5, 7.43, 18.08], [1.75, 3.72, 6.93], [-5.26, 6.2, 6.93], [0.0, 0.0, 8.16], [-0.0, 2.48, 8.16], [-5.26, 6.2, 9.4], [1.75, 3.72, 9.4], [0.0, 2.48, 10.64], [0.0, 0.0, 10.64], [1.75, 3.72, 11.88], [-5.26, 6.2, 11.88], [0.0, 0.0, 13.12], [0.0, 2.48, 13.12], [-5.26, 6.2, 14.36], [1.75, 3.72, 14.36], [-0.0, 2.48, 15.6], [0.0, 0.0, 15.6], [1.75, 3.72, 16.84], [-5.26, 6.2, 16.84], [0.0, 0.0, 18.08], [-0.0, 2.48, 18.08], [-1.75, 3.72, 6.93], [-1.75, 1.24, 6.93], [-0.0, 4.96, 8.16], [0.0, 7.43, 8.16], [-1.75, 1.24, 9.4], [-1.75, 3.72, 9.4], [-0.0, 7.43, 10.64], [-0.0, 4.96, 10.64], [-1.75, 3.72, 11.88], [-1.75, 1.24, 11.88], [-0.0, 4.96, 13.12], [-0.0, 7.43, 13.12], [-1.75, 1.24, 14.36], [-1.75, 3.72, 14.36], [0.0, 7.43, 15.6], [-0.0, 4.96, 15.6], [-1.75, 3.72, 16.84], [-1.75, 1.24, 16.84], [-0.0, 4.96, 18.08], [0.0, 7.43, 18.08], [0.01, 1.26, 28.91], [1.76, 3.73, 28.84], [-0.91, 3.69, 27.75], [0.91, 6.26, 27.76], [1.75, 3.74, 26.25], [0.01, 1.26, 26.25], [0.88, 6.22, 24.86], [-0.88, 3.73, 24.86], [-0.0, 1.27, 23.53], [1.73, 3.76, 23.47], [-0.88, 3.76, 22.02], [0.88, 6.18, 22.02], [1.66, 3.66, 20.71], [0.05, 0.99, 20.85], [1.55, 6.11, 19.33], [-1.54, 3.8, 19.33], [-3.5, 3.74, 28.91], [-1.75, 6.21, 28.84], [-4.41, 6.16, 27.75], [-2.59, 8.74, 27.76], [-1.75, 6.22, 26.25], [-3.5, 3.74, 26.25], [-2.62, 8.7, 24.86], [-4.38, 6.21, 24.86], [-3.49, 3.72, 23.52], [-1.72, 6.2, 23.47], [-4.34, 6.34, 22.1], [-2.66, 8.57, 22.1], [-1.64, 6.27, 20.71], [-3.55, 4.04, 20.83], [-2.1, 8.7, 19.42], [-4.91, 6.18, 19.42]], "relaxed_positions_A": [[-5.26, 3.72, 6.93], [-1.75, 6.2, 6.93], [-3.5, 4.96, 8.16], [-3.5, 7.43, 8.16], [-1.75, 6.2, 9.4], [-5.26, 3.72, 9.4], [-3.5, 7.43, 10.64], [-3.5, 4.96, 10.64], [-1.75, 8.67, 11.88], [-1.75, 6.2, 11.88], [-3.5, 4.96, 13.12], [-3.5, 7.43, 13.11], [-1.75, 6.19, 14.35], [-5.26, 3.72, 14.36], [-3.51, 7.43, 15.57], [-3.49, 4.95, 15.6], [-5.28, 3.74, 16.83], [-1.75, 6.2, 16.83], [-3.39, 4.88, 18.08], [-3.5, 7.44, 17.92], [1.75, 3.72, 6.93], [-5.26, 6.2, 6.93], [0.0, 0.0, 8.16], [0.0, 2.48, 8.16], [-5.26, 6.2, 9.4], [1.75, 3.72, 9.4], [0.0, 2.48, 10.64], [0.0, 0.0, 10.64], [1.75, 3.72, 11.88], [-5.26, 6.2, 11.88], [-0.0, 0.0, 13.12], [0.0, 2.48, 13.12], [-5.26, 6.19, 14.36], [1.75, 3.72, 14.35], [0.02, 2.46, 15.63], [-0.02, 0.0, 15.6], [1.75, 3.71, 16.83], [-5.24, 6.17, 16.83], [-0.11, 0.08, 18.07], [0.11, 2.42, 18.11], [-1.75, 3.72, 6.93], [-1.75, 1.24, 6.93], [0.0, 4.96, 8.16], [0.0, 7.43, 8.16], [-1.75, 1.24, 9.4], [-1.75, 3.72, 9.4], [0.0, 7.43, 10.64], [0.0, 4.96, 10.64], [-1.75, 3.72, 11.88], [-1.75, 1.24, 11.88], [-0.0, 4.96, 13.11], [-0.0, 7.44, 13.12], [-1.76, 1.24, 14.35], [-1.75, 3.71, 14.35], [-0.02, 7.45, 15.63], [-0.0, 4.96, 15.57], [-1.72, 3.7, 16.82], [-1.79, 1.26, 16.81], [-0.01, 4.95, 18.0], [-0.11, 7.49, 18.11], [0.01, 1.26, 28.96], [1.76, 3.73, 28.88], [-0.91, 3.68, 27.8], [0.91, 6.26, 27.81], [1.75, 3.74, 26.29], [0.01, 1.26, 26.29], [0.88, 6.22, 24.91], [-0.88, 3.73, 24.91], [0.0, 1.27, 23.53], [1.72, 3.75, 23.52], [-0.89, 3.78, 22.08], [0.89, 6.18, 22.08], [1.68, 3.68, 20.68], [0.07, 1.04, 20.8], [1.49, 6.17, 19.4], [-1.49, 3.73, 19.42], [-3.5, 3.74, 28.96], [-1.75, 6.21, 28.88], [-4.41, 6.16, 27.8], [-2.59, 8.74, 27.81], [-1.75, 6.22, 26.29], [-3.5, 3.74, 26.29], [-2.62, 8.7, 24.91], [-4.38, 6.21, 24.91], [-3.5, 3.72, 23.53], [-1.71, 6.2, 23.52], [-4.31, 6.32, 22.17], [-2.69, 8.59, 22.17], [-1.66, 6.26, 20.68], [-3.58, 3.98, 20.8], [-2.19, 8.68, 19.48], [-4.8, 6.2, 19.49]], "largest_force_eV_per_A": 0.078}, "run_times": ["structure search with the learned potential PET-MAD and D3 (92 atoms): 228 s on 16 vCPUs (AMD EPYC).", "r²SCAN+rVV10 relaxation of a slab in our DFT code, 8 runs (32 to 92 atoms): 59 to 4,073 s each on 16 vCPUs (AMD EPYC, Intel Xeon).", "r²SCAN+rVV10 single point of a slab in our DFT code, 2 runs (92 atoms): 482 to 523 s each on 60 vCPUs (Intel Xeon).", "r²SCAN+rVV10 single point of a slab in our DFT code, 4 runs (32 to 60 atoms): 28 to 342 s each on 16 vCPUs (AMD EPYC, Intel Xeon).", "r²SCAN+rVV10 single point of a slab in our DFT code (92 atoms): 5,590 s on 60 vCPUs (Intel Xeon)."]}